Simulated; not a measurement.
{"formula": "Mo6Fe3PtN2", "space_group": "P2_1", "property": "relaxed structure and formation energy", "method": {"name": "r²SCAN", "program": "dft", "known_error": "On magnetic metals in our tests, it missed measured formation enthalpies by 0.08 eV per atom and volumes by 2% on average. Its competing phases and elements may have used any of our builds. Put on one zero, their energies agreed within 0.13 meV per atom in nine of ten, but about one magnetic run in fifty ended in another state."}, "notes": ["A learned potential took the relaxation's first steps, and DFT finished it. No distortion of lower symmetry was looked for, except any that an order of spins or orbitals brings, so the crystal may be unstable against one.", "The values with spin–orbit coupling rest on a further run, with no atom moved and the spins started along c. All the others leave it out.", "The hull is built from a list of measured and predicted phases of these elements, in the same method. Most of those were relaxed by a learned potential and then loosely by DFT, which in a few left the potential's cell as it was.", "In our tests the cohesive energies of 22 transition metals missed by 0.4 eV per atom on average, and a compound carries its elements' errors in proportion.", "The states at the Fermi level are averaged over about 0.1 eV.", "A label such as Mo1 counts that element's sites, in the structure's order.", "Our list of phases has no other structure of this formula, so none was compared.", "The relaxed crystal is itself among the listed phases, one from the Materials Project.", "r²SCAN can give a metal moments that are too large, or that the real one lacks, and can choose the wrong order."], "values": {"formation_energy_eV_per_atom": -0.233, "energy_above_hull_meV_per_atom": 27, "cohesive_energy_eV_per_atom": 5.49, "band_gap_eV": 0.0, "states_at_fermi_level_per_eV_per_atom": 0.54, "unenhanced_sommerfeld_coefficient_mJ_per_K2_per_mol_of_atoms": 1.27, "density_g_per_cm3": 10.47, "volume_Å3_per_atom": 12.77, "magnetic_order": "ferromagnetic", "kind_of_order_is_decided_in_this_method": true, "net_moment_μB_per_formula_unit": 7.84, "formation_energy_with_spin_orbit_eV_per_atom": -0.233, "band_gap_with_spin_orbit_eV": 0.0, "states_at_fermi_level_with_spin_orbit_per_eV_per_atom": 0.55, "dimensions_of_bonding": 3, "is_polar": true, "nearest_neighbours_Å": {"Mo–N": 2.08, "Fe–Fe": 2.41, "Fe–Pt": 2.54}, "neighbours": {"Mo1, Mo4 and Mo5": "2 N at 2.09 to 2.15 Å (156 to 157° apart), 5 Fe at 2.71 to 2.90 Å, 6 Mo at 2.79 to 2.87 Å and 1 Pt at 2.80 to 2.86 Å", "Mo2, Mo3 and Mo6": "2 N at 2.08 to 2.12 Å (155° apart), 6 Mo at 2.77 to 2.90 Å, 4 Fe at 2.70 to 3.03 Å and 2 Pt at 2.78 to 2.87 Å", "Fe1": "1 Fe at 2.41 Å, 2 Pt at 2.54 and 2.55 Å and 9 Mo at 2.71 to 3.03 Å", "Fe2": "3 Fe (1 at 2.41, 1 at 2.47 and 1 at 2.48 Å) and 9 Mo at 2.77 to 2.83 Å [icosahedron]", "Fe3": "2 Fe at 2.47 and 2.48 Å, 1 Pt at 2.56 Å and 9 Mo at 2.70 to 2.91 Å", "Pt": "3 Fe (1 at 2.54, 1 at 2.55 and 1 at 2.56 Å) and 9 Mo at 2.78 to 2.87 Å", "N1 and N2": "6 Mo at 2.08 to 2.15 Å"}, "lowest_mixture_of_other_formulas": [{"formula": "Mo3FePtN", "space_group": "P2_13", "share_of_atoms": 0.357, "formation_energy_eV_per_atom": -0.331, "structure_is_from": "the Materials Project"}, {"formula": "Mo", "share_of_atoms": 0.232}, {"formula": "Fe8Pt", "space_group": "R-3", "share_of_atoms": 0.214, "formation_energy_eV_per_atom": -0.118, "structure_is_from": "our own calculations"}, {"formula": "Mo5N6", "space_group": "P6_3/mcm", "share_of_atoms": 0.196, "formation_energy_eV_per_atom": -0.595, "structure_is_by_analogy": true}], "energy_above_that_mixture_meV_per_atom": 27}, "structure": {"cell": {"a": 6.733, "b": 6.742, "c": 6.753, "beta": 89.37}, "sites": [["Mo", "2a", 0.0485, 0, 0.4602], ["Mo", "2a", 0.1284, 0.6725, 0.2001], ["Mo", "2a", 0.2109, 0.4276, 0.8664], ["Mo", "2a", 0.292, 0.3283, 0.3763], ["Mo", "2a", 0.3861, 0.0882, 0.7014], ["Mo", "2a", 0.451, 0.7534, 0.954], ["Fe", "2a", 0.0786, 0.8058, 0.8101], ["Fe", "2a", 0.3192, 0.6988, 0.5658], ["Fe", "2a", 0.4346, 0.9498, 0.324], ["Pt", "2a", 0.1832, 0.0624, 0.0653], ["N", "2a", 0.1253, 0.2489, 0.6284], ["N", "2a", 0.373, 0.4992, 0.1209]], "relaxed_in": "r²SCAN", "before_relaxation": {"source": "a calculated one from the Materials Project", "space_group": "P2_1", "cell": {"a": 6.704, "b": 6.705, "c": 6.719, "beta": 90.15}, "sites": [["Mo", "2a", 0.0459, 0, 0.4567], ["Mo", "2a", 0.1277, 0.6691, 0.2053], ["Mo", "2a", 0.2097, 0.4289, 0.8685], ["Mo", "2a", 0.2996, 0.3274, 0.3779], ["Mo", "2a", 0.38, 0.078, 0.695], ["Mo", "2a", 0.4459, 0.7528, 0.9526], ["Fe", "2a", 0.0764, 0.8065, 0.8032], ["Fe", "2a", 0.3207, 0.6948, 0.5675], ["Fe", "2a", 0.4393, 0.9427, 0.3292], ["Pt", "2a", 0.1854, 0.0606, 0.0663], ["N", "2a", 0.1257, 0.2502, 0.6266], ["N", "2a", 0.3759, 0.4997, 0.1239]]}}, "notes_on_the_results": {"notes": ["The formation energy is relative to bcc Mo, ferromagnetic bcc Fe, fcc Pt and N₂ molecules."]}, "run_times": {"relaxation_and_ground_state": ["The learned potential PET-OMat, first guess at the structure, which DFT may not use (24 atoms): 7 s on 4 vCPUs (Intel Xeon).", "r²SCAN single point (24 atoms, 36 k-points, spin-polarised): 70 s on 4 vCPUs (Intel Xeon).", "r²SCAN single point, 42 runs: from 12 s (24 atoms, 108 k-points, light settings) to 2.6 min (24 atoms, 288 k-points, spin-polarised) on 16 vCPUs, summing to 50 min.", "r²SCAN relaxation, 5 runs (spin-polarised): from 97 s (24 atoms, 128 k-points, 7 steps) to 5.8 min (48 atoms, 72 k-points, 6 steps) on 16 vCPUs, summing to 15 min.", "r²SCAN single point with band energies (24 atoms, 288 k-points, bands at 236 k-points, spin-polarised): 2.3 min on 16 vCPUs (AMD EPYC).", "r²SCAN single point with density of states (24 atoms, 54 k-points, 432-point k-mesh for the density of states, spin-polarised): 45 s on 16 vCPUs (AMD EPYC).", "r²SCAN+SOC single point with density of states (24 atoms, 54 k-points, 432-point k-mesh for the density of states): 3.1 min on 16 vCPUs (AMD EPYC).", "Together these used 19 vCPU-hours."]}}